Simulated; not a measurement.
{"formula": "Ca2CuZn3Ga4", "space_group": "P-4m2", "property": "optical response and colour of a metal", "method": {"name": "r²SCAN", "program": "dft", "known_error": "In our tests on 21 metals, its reflectance near 633 nm missed the measured one by 4 percentage points in the median, but by 19 to 28 in copper, TiN and AuAl₂, and in an earlier test by 38 in VN."}, "notes": ["The spectrum is that of independent particles, without local fields or spin–orbit coupling. The free electrons' damping isn't calculated, but taken as 0.1 eV. The transitions between bands are smeared by 0.1 eV, and their lifetimes, which would smooth peaks and dips, are left out.", "A reflectance is a flat surface's at normal incidence, and the colour is that of its mirror reflection in daylight. They and ε are means over polarisations. The film is free-standing and has that mean ε, and the sunlight is AM1.5G. The sphere is far smaller than the wavelength, and a value for a range is a mean over photon energy. The dip is the lowest clear local minimum from 390 to 750 nm, and its place is only rough.", "The lowest plasmon is taken as the first energy at which ε₁ rises through zero with an ε₂ under 2, or under 5 if that zero is sharp. The strongest peak of energy loss can lie far higher. Over 8 eV ε₁ often grazes zero, so the plasmon can be many eV wide, and another zero could have counted. Its energy hasn't been tested against measurement."], "structure": {"cell": {"a": 4.163, "c": 10.674}, "sites": [["Ca", "2g", 0, 0.5, 0.243], ["Cu", "1a", 0, 0, 0], ["Zn", "1b", 0.5, 0.5, 0], ["Zn", "2g", 0, 0.5, 0.6409], ["Ga", "1c", 0.5, 0.5, 0.5], ["Ga", "1d", 0, 0, 0.5], ["Ga", "2g", 0, 0.5, 0.8728]], "relaxed_in": "r²SCAN", "starting_structure": "a calculated one from the Alexandria database"}, "values": {"unscreened_plasma_energy_of_free_electrons_eV": 6.48, "least_unscreened_plasma_energy_over_polarisations_eV": 6.08, "polarisation_of_plasmon_and_onset": "none, as they are those of the mean ε", "lowest_plasmon_eV": 13.14, "interband_onset_eV": null, "reflectance_percent": {"450 nm": 52, "550 nm": 54, "633 nm": 68, "650 nm": 69}, "permittivity_at_633_nm": {"ε1": -13, "ε2": 14}, "dip_in_reflectance": {"wavelength_nm": 520, "reflectance_percent": 50}, "interband_ε2": {"0.5 eV": 40, "0.75 eV": 34, "1 eV": 17, "1.25 eV": 14, "1.5 eV": 16, "2 eV": 13, "3 eV": 13, "5 eV": 5.7}, "plasmonic_quality_−ε1/ε2_at_633_nm": 0.89, "colour_CIELAB": {"L*": 80, "a*": 8, "b*": 5, "C*": 10}, "sunlight_absorbed_by_an_opaque_piece_percent": 32, "daylight_through_a_10_nm_film_percent": 34, "width_of_hyperbolic_range_eV": 0.0, "absorption_of_a_small_sphere_in_water_um2_per_um3": {"400 to 700 nm": 19, "700 to 1350 nm": 5.0}, "mean_interband_ε2_from_800_to_2500_nm": 23}, "ground_state": {"method": "r²SCAN", "program": "dft", "energy_above_hull_meV_per_atom": 44, "magnetic_order": "none"}, "notes_on_the_results": {"notes": ["The free electrons' plasma energy is 6.48 eV (6.7 across c and 6.1 along c). With the transitions between bands, the lowest plasmon lies at 13.14 eV, where the mean ε₁ rises through zero and ε₂, with the free electrons' part, is 0.38.", "Up to 8 eV, the mean ε₂ of the transitions between bands has local peaks of 24 at 1.7 eV and 13 at 3.0 eV. It is already over 1 at 0.3 eV, the lowest energy that is looked at, so no onset is given. A clear window, in which it stays under 1 just above the plasmon, is looked for only where the plasmon lies under 5 eV.", "At 633 nm, by axis, ε is −16 + 17i across c and −5.6 + 8.8i along c. Depending on the polarisation, it reflects 73% across c and 57% along c, a contrast of 16 points.", "The absorption of a small sphere of it in water has no strong, clear peak between 0.5 and 5 eV, but rises to 91 μm² per μm³ by 5 eV. The sphere's plasmon needs ε₁ near −3.5 and a small ε₂.", "From 2.29 eV to 3.22 eV, ε₁ is negative for one polarisation and positive for another. But to count as hyperbolic it has to be larger in size than ε₂ in both, and no such range is 0.05 eV wide. Within that stretch it comes nearest at 2.44 eV, where ε is −4.5 + 14i across c and 2.0 + 10i along c."]}, "run_times": {"this_property": ["r²SCAN single point with independent-particle optics (10 atoms, 324 k-points, 162-point k-mesh for the optics, 131 bands, k·p interpolation between the k-points): 1.8 min on 4 vCPUs (AMD EPYC)."]}}